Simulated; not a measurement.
{"formula": "HoRh2", "space_group": "Fd-3m", "property": "orbital make-up of the electronic states", "method": {"name": "r²SCAN, with Löwdin's projections of the states", "program": "our DFT code", "known_error": "In our tests on 61 crystals, our DFT code and VASP agreed within 0.05 eV on a centre and 1 point on a share nine times in ten, but another choice of orbitals often changes a share by 10 to 60% of itself, and typically moves a centre by 0.1 eV, or by 0.3 for an early metal's d and 0.7 for a metal's p."}, "notes": ["Our DFT code projects the states on free atoms' orbitals, made orthogonal by Löwdin's method, and our own script averages over energy, so counts and shares are approximate.", "A shell's centre is the mean energy of the middle 80% of its filled states, over all its element's atoms, and its marks are the means around their 10% and 90% points. Its count includes its share of the bonds, so a formally empty shell has one too.", "Energies are from the Fermi level, and states are counted down to −12 eV, or −17 for Ho 5d. A shell may have gaps between its marks, so its centre is a mean and needn't be a level. Weight in a distant band can pull a mark far out, and the centre too.", "Densities of states are of both spins, and are converged to about 5%, except beside narrow peaks and in dips. Those at the Fermi level are averaged over about 0.1 eV, so beside a steep edge they take in its tail.", "The rest of the states lies in shells that aren't named, such as most elements' outer s, or in no orbital, as between the atoms. Most metals' empty p shells aren't projected on, so their neighbours' counts and shares take in part of that weight.", "The d shell of Ho is wide enough to take in part of the neighbours' states, so its weight in the filled states and at the Fermi level can be too high.", "The remaining notes are on the crystal's structure and ground state.", "Ho is calculated as trivalent, with its 4f electrons held in the core, so their moment and levels are left out. Its PAW file is pslibrary's, regenerated with an added f projector that was set by agreement with VASP."], "structure": {"origin_choice": 2, "cell": {"a": 7.461}, "sites": [["Ho", "8a", 0.125, 0.125, 0.125], ["Rh", "16d", 0.5, 0.5, 0.5]], "relaxed_in": "r²SCAN", "starting_structure": "a measured one from the Crystallography Open Database"}, "values": {"filled_shells": {"Ho 5d": {"electrons_per_atom": 2.0, "centre_eV": -2.66, "lower_mark_eV": -4.5, "upper_mark_eV": -0.8}, "Rh 4d": {"electrons_per_atom": 8.3, "centre_eV": -2.65, "lower_mark_eV": -4.5, "upper_mark_eV": -0.7}}, "states_at_the_fermi_level_per_eV_per_atom": 0.48, "mean_states_per_eV_per_atom_in_ranges_from_the_fermi_level": {"−1.5 to 0 eV": 1.18, "−0.3 to 0 eV": 0.6, "0 to 0.3 eV": 0.49, "0 to 1.5 eV": 0.62}, "shares_at_the_fermi_level_percent": {"Rh 4d": 68, "Ho 5d": 23, "the rest": 9}, "states_at_the_fermi_level_per_eV_per_atom_of_its_element": {"Ho 5d": 0.32, "Rh 4d": 0.49}}, "ground_state": {"method": "r²SCAN", "program": "our DFT code", "energy_above_hull_meV_per_atom": 0, "magnetic_order_without_4f_moments": "none"}, "notes_on_the_results": {"notes": ["Within 1.5 eV of the Fermi level the density of states, per eV and atom and averaged over about 0.1 eV, is highest (2.04) at −1.05 eV. It stays above half of that from −2.98 to −0.83 eV, which reaches beyond those 1.5 eV. Within 1.5 eV of the Fermi level it is lowest (0.43) at +1.40 eV."]}, "run_times": {"this_property": ["Our DFT code, r²SCAN single point with density of states (6 atoms, 8×8×8 k-mesh, 15×15×15 k-mesh for the density of states): 13 s on 4 vCPUs (AMD EPYC)."]}}